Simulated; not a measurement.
{"formula": "SrF2", "space_group": "Fm-3m", "property": "vacancy", "of": {"defect": "Sr vacancy", "charge": 0}, "method": {"name": "r²SCAN supercell, relaxed in a fixed cell", "program": "dft", "known_error": "In 25 pure metals the vacancy's energy was 0.3 eV from the measured one on average and up to 1.1 eV off, and five vacancies other than O's in compounds with a gap were 0.2 to 1.1 eV too low; no alloy or metallic compound was checked, and of magnetic compounds only two oxides, whose O vacancies were 0.3 and 0.9 eV too high."}, "notes": ["It is in a supercell of 60 atoms that repeats every 10.8 Å.", "In the compound the chemical potential of Sr is at most its element's, and wherever it is lower, the vacancy costs less by as much.", "Only the neutral defect was calculated, though in a crystal with a gap a charged one may cost less.", "The remaining notes are on the crystal's structure and ground state.", "The gap of a halide in r²SCAN is typically 25 to 35% too narrow, by our tests."], "caution": "Some of these results are doubtful; see the notes after them.", "structure": {"cell": {"a": 5.791}, "sites": [["Sr", "4a", 0, 0, 0], ["F", "8c", 0.25, 0.25, 0.25]], "relaxed_in": "r²SCAN", "starting_structure": "a measured one from the Crystallography Open Database"}, "values": {"formation_energy_with_its_atom_put_in_its_element_eV": 15.18, "element_as": "fcc Sr (space group Fm-3m, ferromagnetic in r²SCAN, unlike the real metal; the moments lower that metal by about 8 meV per Sr atom)", "change_of_net_moment_muB": 0.0}, "ground_state": {"method": "r²SCAN", "program": "dft", "energy_above_hull_meV_per_atom": 0, "magnetic_order": "none"}, "notes_on_the_results": {"notes": ["With no atom moved, it would take 15.89 eV in a run without spin, and perhaps far less with spin.", "Relaxing moves the nearest atoms: 8 F by between 1.08 Å inwards and 0.34 Å outwards. That counts only the distance from the site, and the whole move is up to 1.75 Å. The distances that shorten by 0.4 Å or more, to under 3.6 Å, are 2 F–Sr from 4.80 to 3.45 Å, 2 F–F from 2.90 to 1.72 Å, 1 F–F from 4.09 to 2.64 Å, 1 F–F from 4.09 to 3.43 Å and 2 F–F from 4.09 to 3.55 Å.", "The crystal's gap in r²SCAN is 7.60 eV, and the vacancy leaves 6.0 electrons in it, about 0.4 eV above the valence band, and 2.0 empty states in it, about 1.9 eV above the valence band. Further filled levels lie up to about 0.3 eV above the valence band.", "Many real oxides, nitrides and halides trap a hole on one or two anions beside a cation's vacancy, and a functional without exact exchange tends to spread it. So such a vacancy's empty levels may lie much deeper in the gap, and nothing here shows that it is a shallow acceptor.", "One Sr lies 7.1 Å away, about as far as the supercell reaches, yet its bond to one F, which is 4.8 Å from the defect, goes from 2.51 to 2.61 Å. So the distortion may be that of the defect and its copies together, and a lone one's may differ. A learned potential (PET-OMat) gave DFT its first guess. It also pushed the atoms around this vacancy to look for other minima, and the lowest that it reached in that way led DFT to the form that counts. Such a search can miss a still lower one. A further starting structure for DFT had a new bond between two of the vacancy's anions. That gave no clearly lower form. Also relaxed: the same site from its first guess, 0.04 eV higher (its largest move is F's 0.17 Å)."]}, "run_times": {"this_property": ["The learned potential PET-OMat, relaxations of a supercell with a vacancy (59 atoms, 1 defect position): 53 s on 16 vCPUs (AMD EPYC).", "r²SCAN relaxation in a fixed cell, 5 runs (2×2×2 k-mesh): from 15 s (59 atoms, 4 steps) to 59 s (59 atoms, 13 steps) on 16 vCPUs (AMD EPYC), summing to 3.1 min.", "r²SCAN single point, 10 runs (59 atoms): from 19 s to 53 s (both of those: 2×2×2 k-mesh, spin-polarised) on 16 vCPUs (AMD EPYC), summing to 5.8 min.", "r²SCAN single point, 3 runs: from 4 s (3 atoms, 160 k-points) to 31 s (59 atoms, 2×2×2 k-mesh) on 4 vCPUs (AMD EPYC), summing to 40 s.", "Together these used 2.6 vCPU-hours.", "Its runs, timed or not, include those on the perfect crystal, but not any shared ones behind its element's energy."]}}